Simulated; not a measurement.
{"formula": "MgCoAs2O7", "space_group": "P2_1/c", "property": "relaxed structure and formation energy", "method": {"name": "r²SCAN+U (U = 2.3 eV on Co)", "program": "dft", "known_error": "On oxides and halides with a U in our tests, it missed measured formation enthalpies by 0.03 eV per atom and volumes by 1% on average. Its competing phases and elements may have used any of our builds. Put on one zero, their energies agreed within 0.13 meV per atom in nine of ten, but about one magnetic run in fifty ended in another state."}, "notes": ["A learned potential took the relaxation's first steps, and DFT finished it. No distortion of lower symmetry was looked for, except any that an order of spins or orbitals brings, so the crystal may be unstable against one.", "The hull is built from a list of measured and predicted phases of these elements, in the same method. Most of those were relaxed by a learned potential and then loosely by DFT, which in a few left the potential's cell as it was.", "The energies of the metals with a U, and of O₂, F₂ and Cl₂, each have a shift that is fitted to measured formation enthalpies.", "A label such as As1 counts that element's sites, in the structure's order.", "The formation energy is relative to hcp Mg, Co's fitted energy, black As (not its usual form) and O₂'s fitted energy.", "Our list of phases has no other structure of this formula, so none was compared.", "The relaxed crystal is itself among the listed phases, one from the Materials Project.", "In our tests on oxides, the gap in r²SCAN with a U missed measured ones by 0.5 eV on average, and was about as often too wide as too narrow.", "r²SCAN+U can choose the wrong magnetic order, or give one to a crystal that really has none."], "caution": "Some of these results are doubtful; see the notes after them.", "values": {"formation_energy_eV_per_atom": -1.786, "energy_above_hull_meV_per_atom": 4, "band_gap_eV": 3.08, "gap_is_direct": false, "least_direct_gap_eV": 3.13, "density_g_per_cm3": 4.29, "volume_Å3_per_atom": 12.14, "magnetic_order": "antiferromagnetic", "kind_of_order_is_decided_in_this_method": true, "net_moment_μB_per_formula_unit": 0.0, "dimensions_of_bonding": 3, "is_polar": false, "nearest_neighbours_Å": {"As–O": 1.65, "Co–O": 1.98, "Mg–O": 2.05}, "neighbours": {"Mg": "6 O at 2.05 to 2.15 Å", "Co": "5 O at 1.98 to 2.11 Å", "As1 and As2": "4 O at 1.65 to 1.75 Å [AsO₄ tetrahedron, angles 98 to 115°]", "O1": "1 As at 1.67 Å and 2 Mg at 2.05 and 2.12 Å", "O2": "1 As at 1.65 Å and 1 Co at 1.98 Å (As–O–Co 149°)", "O3, O5, O6 and O7": "1 As at 1.68 Å, 1 Mg at 2.08 to 2.15 Å and 1 Co at 1.99 to 2.11 Å", "O4": "2 As at 1.73 and 1.75 Å (139° apart)"}, "shortest_distances_of_other_pairs_Å": {"Mg–Co": 3.24, "Mg–Mg": 3.35}, "lowest_mixture_of_other_formulas": [{"formula": "Mg2As2O7", "space_group": "C2/m", "share_of_atoms": 0.5, "formation_energy_eV_per_atom": -2.141, "structure_is_from": "the Materials Project"}, {"formula": "Co3(AsO4)2", "space_group": "P2_1/c", "share_of_atoms": 0.295, "formation_energy_eV_per_atom": -1.437, "structure_is_from": "the Materials Project"}, {"formula": "CoAs2O6", "space_group": "P-31m", "share_of_atoms": 0.204, "formation_energy_eV_per_atom": -1.44, "structure_is_from": "the Materials Project"}], "energy_above_that_mixture_meV_per_atom": 4}, "structure": {"cell": {"a": 7.207, "b": 8.527, "c": 9.574, "beta": 114.76}, "sites": [["Mg", "4e", 0.2319, 0.0691, 0.1132], ["Co", "4e", 0.3061, 0.0572, 0.6719], ["As", "4e", 0.0457, 0.7361, 0.7318], ["As", "4e", 0.4776, 0.7291, 0.0366], ["O", "4e", 0.0169, 0.592, 0.6059], ["O", "4e", 0.0986, 0.5925, 0.177], ["O", "4e", 0.1471, 0.2446, 0.7139], ["O", "4e", 0.2427, 0.6667, 0.9009], ["O", "4e", 0.364, 0.2414, 0.5508], ["O", "4e", 0.4504, 0.5996, 0.612], ["O", "4e", 0.4765, 0.0797, 0.3394]], "relaxed_in": "r²SCAN+U (U = 2.3 eV on Co)", "before_relaxation": {"source": "a calculated one from the Alexandria database", "space_group": "P2_1/c", "cell": {"a": 7.294, "b": 8.648, "c": 9.719, "beta": 114.42}, "sites": [["Mg", "4e", 0.2311, 0.0706, 0.1125], ["Co", "4e", 0.3097, 0.0573, 0.6762], ["As", "4e", 0.0488, 0.7356, 0.7334], ["As", "4e", 0.4782, 0.7279, 0.0373], ["O", "4e", 0.0195, 0.5928, 0.6049], ["O", "4e", 0.105, 0.5911, 0.1827], ["O", "4e", 0.1492, 0.244, 0.7153], ["O", "4e", 0.2416, 0.6628, 0.904], ["O", "4e", 0.3634, 0.2393, 0.5523], ["O", "4e", 0.4512, 0.5989, 0.612], ["O", "4e", 0.4761, 0.0787, 0.3371]]}}, "notes_on_the_results": {"notes": ["Through its 6 O, Mg shares edges with 1 Mg and 2 Co, and corners with 6 As. Through its 5 O, Co shares edges with 2 Mg, and corners with 5 As. Through its 4 O, As1 shares corners with 3 Mg, 2 Co and 1 As (As–O–As 139°). Through its 4 O, As2 shares corners with 3 Mg, 3 Co and 1 As (As–O–As 139°).", "Occupations of the d shells' natural orbitals, out of 1 for each spin, with U = 2.3 eV on Co: Co, majority 1.00 × 3, 0.99 × 2 and minority 0.99 × 2, 0.12, 0.07, 0.04.", "The electrons with a U may settle in several states, and this is the lowest that a search found in this cell.", "The band gap is indirect, from a point near k = (0.17, 0.49, −0.54) to Γ. The least direct gap lies at Γ. Here k is in the reciprocal axes of the conventional cell."]}, "run_times": {"relaxation_and_ground_state": ["The learned potential PET-OMat, first guess at the structure, which DFT may not use (44 atoms): 17 s on 4 vCPUs (AMD EPYC).", "r²SCAN+U single point, 24 runs: from 8 s (44 atoms, 24 k-points, light settings) to 3.4 min (44 atoms, 72 k-points, spin-polarised) on 16 vCPUs (AMD EPYC), summing to 17 min.", "r²SCAN+U search for the lowest filling of the orbitals, 2 runs (44 atoms, 6 k-points, spin-polarised, light settings): 2.5 to 25 min each on 4 vCPUs.", "r²SCAN+U relaxation (44 atoms, 24 k-points, spin-polarised, 8 steps): 76 s on 16 vCPUs (AMD EPYC).", "r²SCAN+U single point with band energies, 3 runs (44 atoms, 72 k-points, spin-polarised): from 83 s (bands at 21 k-points) to 2.3 min (bands at 88 k-points) on 16 vCPUs (AMD EPYC), summing to 5.1 min.", "Together these used 8.0 vCPU-hours."]}}